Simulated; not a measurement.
{"formula": "LaY3Mg2", "space_group": "P4/mmm", "property": "plasma frequency and Fermi velocity", "method": {"name": "r²SCAN", "program": "The DFT code and BoltzTraP2 26.3.1", "known_error": "In our tests on 28 metals, its plasma frequencies missed the measured ones by 13% in the median and were mostly too high, most of all in the magnets Fe and FeSn, at 1.7 and 2.6 times the measured."}, "notes": ["BoltzTraP2 interpolated the bands from 728 irreducible k-points. The sums over the Fermi surface are at 300 K, without spin–orbit coupling. The plasma frequency is Drude's, unscreened. All electrons are taken to have one mean free path λ, which isn't calculated. Correlations that make electrons heavier are left out.", "These are the figures of the magnetic order that is given, and can change much with that order."], "caution": "The crystal's structure or ground state is in some doubt; see the notes after the results.", "values": {"plasma_frequency_eV": 2.99, "rms_fermi_velocity_1e5_m_per_s": 3.25, "resistivity_times_mean_free_path_1e-16_ohm_m2": 19.2, "lowest_plasma_frequency_eV": 2.36, "highest_plasma_frequency_eV": 3.25, "resistivity_times_mean_free_path_along_best_axis_1e-16_ohm_m2": 16.6, "resistivity_times_mean_free_path_along_worst_axis_1e-16_ohm_m2": 27.7, "spin_polarisation_of_current_percent": -5}, "structure": {"cell": {"a": 3.782, "c": 12.744}, "sites": [["La", "1a", 0, 0, 0], ["Y", "1d", 0.5, 0.5, 0.5], ["Y", "2h", 0.5, 0.5, 0.1984], ["Mg", "2g", 0, 0, 0.3498]], "relaxed_in": "r²SCAN", "starting_structure": "a calculated one from the Alexandria database"}, "ground_state": {"method": "r²SCAN", "program": "dft", "energy_above_hull_meV_per_atom": 28, "magnetic_order": "ferromagnetic", "kind_of_order_is_decided_in_this_method": false}, "notes_on_the_results": {"notes": ["The plasma frequency is 3.25 eV in the ab plane and 2.36 along c, with a root mean square of 2.99.", "The resistivity times λ is 16.6 × 10⁻¹⁶ Ω m² in the ab plane and 27.7 along c, with a harmonic mean of 19.2.", "The mean plasma frequency is 2.06 eV for the majority spin and 2.16 eV for the minority spin, which add in squares. In these sums the two spins have 0.40 and 0.58 states per eV and atom, with root-mean-square velocities of 3.50 and 3.06 × 10⁵ m/s. With one relaxation time, the current's spin polarisation is 5%, in favour of the minority spin.", "The remaining notes are on the crystal's structure and ground state.", "The magnetic order is undecided, since the lowest states are too close to rank with confidence. DFT often gives a metal weak moments that the real one lacks, so this one's may not be real."]}, "run_times": {"this_property": ["r²SCAN single point with band energies, 7 runs (6 atoms, 486 k-points, spin-polarised): from 12 s (bands at 56 k-points) to 30 s (bands at 728 k-points) on 16 vCPUs (AMD EPYC), summing to 2.6 min.", "BoltzTraP2, band interpolation and Boltzmann transport, 4 runs (6 atoms, 13 bands): from 4 s (56 irreducible k-points) to 11 s (728 irreducible k-points) on 4 vCPUs (AMD EPYC), summing to 25 s.", "Together these used 44 vCPU-minutes."]}}